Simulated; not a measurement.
{"fragment": "CHCCCH", "formula": "C4H2", "face": "Rh(100)", "about": "Part of a network of reactions for the thermal atomic layer deposition of Rh on itself. The slab was cut from the crystal at rev-vdW-DF2's lattice (a = 3.811 Å), and is 7.6 Å thick, with its lowest 60% of atoms held. In rev-vdW-DF2 its surface energy is 14% above that of the lowest face that was tried, (111). In rev-vdW-DF2's tests of this slab with Cl, CO and an adatom, a finer k-mesh than the energies' moved an energy of adsorption by up to 0.01 eV (0.6%), a wider cell (where the site was the same) by 0.007 eV (0.4%), and more held layers by 0.02 eV (1.1%), where the percentages are of those energies' mean size.", "method": "Plane-wave PAW DFT. rev-vdW-DF2 made the structures and vibrations, from starts that learned potentials proposed, and r²SCAN+rVV10, optB88-vdW and RPBE are single points on those structures. optB88-vdW is close kin to rev-vdW-DF2, so their agreement shows little, and RPBE has no dispersion, so it binds large fragments too weakly. A star marks what is adsorbed. Each fragment is alone in its cell on a clean face, where a film that grows is crowded and rough. Energies are electronic, with no zero-point energy unless they say so. The slab is Rh80, with its lowest 48 atoms held, in a cell of 1.16 nm² by 22.5 Å, with a dipole correction. Its k-mesh is 2×2 shifted for structures and 3×3 for energies, which are extrapolated from a Gaussian smearing of 0.2 eV. Each energy had a search for lower electronic states. rev-vdW-DF2's also tested for a magnet, and the other methods have spin only where it found one. Free molecules and solids were relaxed in rev-vdW-DF2 too, in cells and meshes of their own, and each method has one cutoff for them and the slab. Atoms count as bonded within 1.22 times the sum of their covalent radii plus 0.1 Å, and hollows of different stacking aren't told apart. Wavenumbers are with the slab held still, so by the reduced mass the stretch of a bond to one of its atoms is too low, by up to about half where that atom is much the lighter.", "search": "The learned potential PET-MAD relaxed 112 starts, which were made by docking it at random sites. It then tried 64 changes to the lowest. Another learned potential relaxed 144 more starts. DFT relaxed 2 of the proposed structures.", "known_errors": ["Against 9 binding energies of H, O and small molecules on Ru, Rh and Ir, derived from measurements, the mean absolute error was 0.33 eV (29% of the mean size) in rev-vdW-DF2, 0.49 (43%) in r²SCAN+rVV10, 0.33 (29%) in optB88-vdW and 0.29 (25%) in RPBE. In rev-vdW-DF2, all of them were too strong. RPBE's error is mostly that of NH₃ and two alkanes, which it binds too weakly or not at all. In rev-vdW-DF2, 7 differences between them of over 0.2 eV (0.61 on average) were 25% off, and 100% had the right sign. So rev-vdW-DF2 missed our pass mark (0.2 eV and 25%, with differences under 50% off and 85% right in sign). Trends between faces are barely tested. No measured case had a halogen, a precursor or a large ligand, or was on Mo or a compound.", "A random 75 early fragments were searched again, about three times as hard and from another seed. In rev-vdW-DF2 that found a state over 0.1 eV lower (3% of a mean formation energy) in 6 of them, by at most 0.8 eV. The larger ones among them had had about 50 to 65 starts on PET-MAD, where later ones have 112."], "first_starts_that_became_something_else_on_PET-MAD": {"CHCCC* + H*": 3, "CHCCHC*": 3}, "adsorption_energy_eV": {"reaction": "CHCCCH(g) → CHCCCH*", "rev-vdW-DF2": -5.04, "r²SCAN+rVV10": -5.57, "optB88-vdW": -4.74, "RPBE": -3.72, "range": "1.85 eV, 39% of their mean size (0.83 eV without RPBE)", "signs": "agree"}, "formation_energy_eV": {"reaction": "4 CH4(g) → CHCCCH* + 7 H2(g)", "rev-vdW-DF2": 3.82, "r²SCAN+rVV10": 4.16, "optB88-vdW": 3.97, "RPBE": 5.3, "range": "1.48 eV, 34% of their mean size (0.34 eV without RPBE)", "signs": "agree"}, "desorption": {"about": "Whole, by detailed balance with an ideal gas, assuming that every collision sticks with no barrier, on 15 sites a nm². It may react sooner. The adsorbate's atoms vibrate harmonically on a rigid slab, with imaginary modes and those under 50 cm⁻¹ raised to that, which understates the entropy of what is loosely bound.", "°C": [200, 300, 400], "rev-vdW-DF2_zero_point_change_on_adsorbing_eV": 0.03, "free_energy_of_adsorption_at_10_Pa_eV": {"rev-vdW-DF2": [-3.7, -3.41, -3.13], "r²SCAN+rVV10": [-4.23, -3.95, -3.66], "optB88-vdW": [-3.41, -3.12, -2.84], "RPBE": [-2.38, -2.09, -1.81]}, "log10_rate_constant_per_s": {"rev-vdW-DF2": [-35.3, -26.0, -19.5], "r²SCAN+rVV10": [-41.0, -30.7, -23.4], "optB88-vdW": [-32.2, -23.4, -17.3], "RPBE": [-21.3, -14.4, -9.6], "range": [19.7, 16.3, 13.8], "range_without_RPBE": [8.8, 7.3, 6.1]}}, "in_rev-vdW-DF2": {"bonded": "C to 2 Rh (×4)", "bonds_to_the_slab_Å": {"C1–Rh(s)": [2.08, 2.08], "C3–Rh(s)": [2.13, 2.13], "C4–Rh(s)": [2.13, 2.13], "C5–Rh(s)": [2.08, 2.08]}, "own_bonds_Å": {"C1–H2": 1.1, "C1–C3": 1.4, "C3–C4": 1.34, "C4–C5": 1.4, "C5–H6": 1.1}, "bader_charge_e": -0.54, "bader_charges_e": {"C1": -0.13, "H2": 0.09, "C3": -0.23, "C4": -0.22, "C5": -0.13, "H6": 0.09}, "work_function_eV": {"clean": 5.37, "with_it": 4.97}, "d_band_centre_of_the_bonded_atoms_when_clean_eV": -1.69, "largest_move_of_a_slab_atom_Å": 0.09, "wavenumbers_cm-1": "206 287 325 345 353 361 390 502 512 663 671 709 1009 1017 1184 1681 2998 3000", "poses_and_their_eV_above_it_on_the_structures_mesh": [["C to 2 Rh (×4)", 0.0], ["C to 2 Rh (×4)", 0.47]], "structure_Å": "C1 0.00 0.00 1.56; H2 0.00 -0.54 2.52; C3 0.00 1.40 1.51; C4 0.00 2.75 1.51; C5 0.00 4.15 1.56; H6 0.00 4.68 2.52; Rh(s) 1.33 -0.63 0.09; Rh(s) -1.33 -0.63 0.09; Rh(s) 1.41 2.07 0.06; Rh(s) -1.41 2.07 0.06; Rh(s) 1.33 4.78 0.09; Rh(s) -1.33 4.78 0.09"}, "run_times": ["a search for a fragment's poses with the learned potential PET-MAD (86 atoms): 456 s on 16 vCPUs (AMD EPYC).", "relaxations with a learned potential, and not DFT (86 atoms): 14 s on one shared H100.", "rev-vdW-DF2 relaxation of a slab, 3 runs (80 to 86 atoms): 61 to 102 s each on 16 vCPUs (AMD EPYC, Intel Xeon).", "rev-vdW-DF2 single point on a slab, with a search for lower electronic states, 3 runs (80 to 86 atoms): 26 to 589 s each on 16 vCPUs (AMD EPYC, Intel Xeon).", "r²SCAN+rVV10 single point on a slab, with a search for lower electronic states, 2 runs (80 to 86 atoms): 309 to 451 s each on 16 vCPUs (Intel Xeon).", "optB88-vdW single point on a slab, with a search for lower electronic states, 2 runs (80 to 86 atoms): 98 to 122 s each on 16 vCPUs (Intel Xeon).", "RPBE single point on a slab, with a search for lower electronic states, 2 runs (80 to 86 atoms): 41 to 55 s each on 16 vCPUs (Intel Xeon).", "rev-vdW-DF2 force constants of an adsorbate by finite differences in the DFT code (86 atoms): 1,019 s on 16 vCPUs (AMD EPYC)."]}